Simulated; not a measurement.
{"formula": "CdZnTe2", "space_group": "P3m1", "property": "Raman spectrum", "method": {"name": "harmonic modes at Γ, from force constants by displacements in r²SCAN+rVV10, and Born charges and Raman tensors by perturbation theory in r²SCAN, with Placzek's formula for a powder's areas at 532 nm and 300 K, off resonance", "program": "The DFT code, with our own scripts for the modes, their symmetries and their areas", "known_error": "In our tests on 40 insulators, half of 110 measured Raman lines were met within 1.4%, and nine in ten within 7%; the line of largest area was the one that is measured strongest in 8 of 10 crystals (whose spectra we took from memory), and no efficiency was set against a measured one."}, "notes": ["Strongest means of largest area. Widths aren't calculated, and a narrow line may stand taller.", "Only a few kinds of bond are examined in naming a mode's motion, so it may also stretch others.", "The values leave out spin–orbit coupling.", "The remaining notes are on the crystal's structure and ground state.", "The gap in r²SCAN+rVV10 is typically 20 to 30% too narrow, by our tests.", "With spin–orbit coupling a gap in r²SCAN+rVV10 is usually too narrow, so it needn't be nearer the real one than the gap without."], "caution": "Some of these results are doubtful; see the notes after them.", "structure": {"cell": {"a": 4.434, "c": 7.355}, "sites": [["Cd", "1a", 0, 0, 0], ["Zn", "1b", "1/3", "2/3", 0.4924], ["Te", "1a", 0, 0, 0.3819], ["Te", "1b", "1/3", "2/3", 0.8508]], "relaxed_in": "r²SCAN+rVV10", "starting_structure": "a calculated one from the Alexandria database"}, "values": {"lines_allowed_by_symmetry": 6, "strongest_line_cm-1": 126, "strongest_line_percent_of_area": 63, "strongest_line_efficiency_1e-9_per_cm_per_sr": 270, "total_efficiency_1e-9_per_cm_per_sr": 420, "lines": [{"frequency_cm-1": 32, "symmetry": "E", "area_percent_of_strongest": null, "kinetic_energy_and_motion": "Te 55%, Cd 24%, Zn 21%"}, {"frequency_cm-1": 126, "symmetry": "A1", "area_percent_of_strongest": 100, "kinetic_energy_and_motion": "Te 56%, Cd 28%, Zn 16%"}, {"frequency_cm-1": 150, "symmetry": "E", "area_percent_of_strongest": 28, "kinetic_energy_and_motion": "Te 51%, Cd 48%; stretches Cd–Te"}, {"frequency_cm-1": 152, "symmetry": "A1", "area_percent_of_strongest": 8, "kinetic_energy_and_motion": "Te 54%, Cd 45%; stretches Cd–Te"}, {"frequency_cm-1": 160, "symmetry": "E", "area_percent_of_strongest": 14, "kinetic_energy_and_motion": "Zn 63%, Te 35%; stretches Zn–Te"}, {"frequency_cm-1": 176, "symmetry": "A1", "area_percent_of_strongest": 9, "kinetic_energy_and_motion": "Zn 69%, Te 31%; stretches Zn–Te"}], "optical_modes_by_where_symmetry_allows_them": {"Raman and infrared": "3A1 + 3E"}, "mean_electronic_permittivity": 7.53}, "ground_state": {"method": "r²SCAN+rVV10", "program": "dft", "energy_above_hull_meV_per_atom": 25, "magnetic_order": "none"}, "notes_on_the_results": {"notes": ["Its lines under 50 cm⁻¹ aren't counted among the strongest, in the shares or in the efficiencies. They lie close to the laser's own line, and their areas go nearly as the inverse square of an unsure frequency. As calculated, and in percent of the strongest line above 50 cm⁻¹, the area is 107 at 32 cm⁻¹.", "In the vibration at 126 cm⁻¹, with the largest move of an atom taken as 0.1 Å, the first-order changes of length include +0.01 to +0.05 Å for Zn–Te (2.64 to 2.69 Å long, and changing most at 2.69) and −0.08 to +0.03 Å for Cd–Te (2.79 to 2.81 Å long, and changing most at 2.79).", "For the three strongest lines above 50 cm⁻¹, the sites with at least 15% of the kinetic energy are: Te2 (39%), Cd (28%), Te1 (17%) and Zn (16%) in the A1 line at 126 cm⁻¹; Te2 (49%) and Cd (48%) in the E line at 150 cm⁻¹; Zn (63%) and Te1 (34%) in the E line at 160 cm⁻¹. An element's sites are numbered in the structure's order.", "With a least direct gap of only 1.25 eV in r²SCAN+rVV10, the Raman strengths are rough, and in our test a gap of 1.2 eV gave ZnO the wrong strongest line. They grow fast as a gap narrows, so any error in the gap shows in them, and a laser of 2.33 eV that is near the real gap, or above it, gives other strengths, by resonance.", "Polar modes are given at their transverse frequencies, with only the Raman area that is scattered within about 15 cm⁻¹ of those. Their longitudinal and oblique waves scatter at other frequencies, up to 196 cm⁻¹, and are left out of the lines, the total and the shares.", "A separate calculation of its harmonic spectrum, by frozen waves, found no imaginary mode at its own wavevectors.", "The remaining notes are on the crystal's structure and ground state.", "Another structure of this formula, one from the Materials Project in space group I-42d, lies 22 meV per atom below the crystal."]}, "run_times": {"this_property": ["r²SCAN+rVV10 finite-difference Γ-point phonons with their ground state (4 atoms, 240 k-points): 27 s on 16 vCPUs (AMD EPYC).", "r²SCAN DFPT permittivity and Born charges with their ground state (4 atoms, 240 k-points, 756-point k-mesh for the density and further k-points of its own for the field's response): 84 s on 4 vCPUs (AMD EPYC).", "r²SCAN DFPT Raman tensors and χ⁽²⁾ with their ground state (4 atoms, 75 k-points, 1,764-point k-mesh for the density and further k-points of its own for the field's response): 6.0 min on 16 vCPUs (AMD EPYC).", "Together these used 1.8 vCPU-hours."]}}